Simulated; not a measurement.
{"formula": "PbZrO3", "space_group": "P2_1/c", "property": "orbital make-up of the electronic states", "method": {"name": "r²SCAN, with Löwdin's projections of the states", "program": "our DFT code", "known_error": "In our tests on 61 crystals, our DFT code and VASP agreed within 0.05 eV on a centre and 1 point on a share nine times in ten, but another choice of orbitals often changes a share by 10 to 60% of itself, and typically moves a centre by 0.1 eV, or by 0.3 for an early metal's d and 0.7 for a metal's p."}, "notes": ["Our DFT code projects the states on free atoms' orbitals, made orthogonal by Löwdin's method, and our own script averages over energy, so counts and shares are approximate.", "A shell's centre is the mean energy of the middle 80% of its filled states, over all its element's atoms, and its marks are the means around their 10% and 90% points. Its count includes its share of the bonds, so a formally empty shell has one too.", "What a shell has below the lowest energy that is counted, as in the 2s bands of N, O and F, is left out, so its count can be short.", "Energies are from the valence-band top, and states are counted down to −12 eV, or −17 for Pb 6s. A shell may have gaps between its marks, so its centre is a mean and needn't be a level. Weight in a distant band can pull a mark far out, and the centre too.", "The shares of the highest filled and the lowest empty state are means over any states that are degenerate with them. Those within 0.3 eV can differ, since a flatter band nearby can outweigh that state.", "The rest of the states lies in shells that aren't named, such as most elements' outer s, or in no orbital, as between the atoms. Most metals' empty p shells aren't projected on, so their neighbours' counts and shares take in part of that weight.", "These states are calculated without spin–orbit coupling, which would split Pb 6p.", "The remaining notes are on the crystal's structure and ground state.", "The gap in r²SCAN is typically 20 to 30% too narrow, by our tests.", "With spin–orbit coupling a gap in r²SCAN is usually too narrow, so it needn't be nearer the real one than the gap without."], "caution": "The crystal's structure or ground state is in some doubt; see the notes after the results.", "structure": {"cell": {"a": 7.13, "b": 5.564, "c": 7.651, "beta": 98.37}, "sites": [["Pb", "4e", 0.1076, 0.2418, 0.1421], ["Zr", "4e", 0.4212, 0.743, 0.0788], ["O", "4e", 0.1504, 0.6442, 0.5758], ["O", "4e", 0.3155, 0.0755, 0.4554], ["O", "4e", 0.4572, 0.5822, 0.3315]], "relaxed_in": "r²SCAN", "starting_structure": "a calculated one from the Alexandria database"}, "values": {"filled_shells": {"Pb 6s": {"electrons_per_atom": 1.8, "centre_eV": -5.45, "lower_mark_eV": -7.3, "upper_mark_eV": -0.3}, "Pb 6p": {"electrons_per_atom": 1.0, "centre_eV": -2.71, "lower_mark_eV": -4.8, "upper_mark_eV": -0.5}, "Zr 4d": {"electrons_per_atom": 1.7, "centre_eV": -3.22, "lower_mark_eV": -4.6, "upper_mark_eV": -1.5}, "O 2p": {"electrons_per_atom": 4.9, "centre_eV": -2.23, "lower_mark_eV": -4.2, "upper_mark_eV": -0.7}}, "shares_within_0.3_eV_of_the_valence_band_top_percent": {"O 2p": 68, "Pb 6s": 18, "Pb 6p": 8, "Zr 4d": 3, "the rest": 2}, "shares_within_0.3_eV_of_the_conduction_band_bottom_percent": {"Pb 6p": 61, "Zr 4d": 13, "O 2p": 12, "Pb 6s": 2, "the rest": 12}, "shares_of_the_highest_filled_state_percent": {"O 2p": 68, "Pb 6s": 20, "Pb 6p": 9, "Zr 4d": 1, "the rest": 2}, "shares_of_the_lowest_empty_state_percent": {"Pb 6p": 60, "O 2p": 13, "Zr 4d": 12, "Pb 6s": 2, "the rest": 13}}, "ground_state": {"method": "r²SCAN", "program": "our DFT code", "energy_above_hull_meV_per_atom": 60, "magnetic_order": "none"}, "notes_on_the_results": {"notes": ["The remaining notes are on the crystal's structure and ground state.", "Another structure of this formula, a measured one (COD 2003071) in space group Pbam, lies 26 meV per atom below the crystal."]}, "run_times": {"this_property": ["Our DFT code, r²SCAN single point with density of states (20 atoms, 80 k-points, 640-point k-mesh for the density of states): 42 s on 16 vCPUs (AMD EPYC)."]}}